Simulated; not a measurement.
{"formula": "CsMnCl3", "space_group": "R-3m", "property": "band gap", "method": {"name": "HSE06, without phonons or spin–orbit coupling", "program": "dft", "known_error": "We have no test on such salts of divalent manganese, and in our tests on ten ionic halides without moments, to which it gave 4 to 6 eV, HSE06 was 1.1 to 2.6 eV narrower than the measured band gap."}, "notes": ["Whether the gap is direct is judged in the zone of the magnetic cell, which is twice as large as the crystal's primitive cell and folds its bands.", "Excitations within a partly filled d shell can absorb light far below this gap.", "The remaining notes are on the crystal's structure and ground state.", "r²SCAN+U+rVV10 can choose the wrong magnetic order, or give one to a crystal that really has none."], "values": {"band_gap_eV": 5.37, "gap_type": "direct", "least_direct_gap_eV": 5.37, "sizes_of_the_largest_moments_within_atomic_spheres_μB": {"Mn": 4.48}}, "structure": {"cell": {"a": 7.239, "c": 27.267}, "sites": [["Cs", "3a", 0, 0, 0], ["Cs", "6c", 0, 0, 0.2196], ["Mn", "3b", 0, 0, 0.5], ["Mn", "6c", 0, 0, 0.3844], ["Cl", "9e", 0.5, 0, 0], ["Cl", "18h", 0.1596, 0.8404, 0.5571]], "relaxed_in": "r²SCAN+U+rVV10 (U = 1.7 eV on Mn)", "starting_structure": "a measured one from the Crystallography Open Database"}, "ground_state": {"method": "r²SCAN+U+rVV10", "program": "dft", "energy_above_hull_meV_per_atom": 0, "band_gap_eV": 4.49, "magnetic_order": "antiferromagnetic"}, "run_times": {"this_property": ["HSE06 single point with band energies (30 atoms, 16 k-points, bands at 2 k-points, spin-polarised): 65 s on 32 vCPUs (AMD EPYC)."]}}